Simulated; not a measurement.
{"material": "amorphous Zn₅₄Sn₄₆ oxide", "nominal_atomic_percent": {"O": 59.35, "Sn": 18.7, "Zn": 21.95}, "how_its_cells_were_made": "The learned potential PET-MAD-S 1.6 cooled 6 melts of about 100 atoms (starting temperature 3200 to 3800 K) at 70 to 84 K/ps, with its pressure corrected to DFT's, to 45% of their starting temperature, and then to 300 K in a few ps. VASP, in r²SCAN+rVV10 without spin, then relaxed each glass's atoms and volume at 0 K. Springs kept the hot anions from pairing. So fast a quench leaves more disorder than a real glass has, and the composition may really crystallise or unmix.", "cell": "Number 2 of 6. One cell's values scatter about the glass's.", "atoms_in_the_cell": {"O": 60, "Sn": 19, "Zn": 22}, "structure": {"method": "A learned potential's quench, last relaxed in r²SCAN+rVV10 by our DFT code.", "cubic_cell_side_angstrom": 10.79, "positions_angstrom": {"O": [[9.85, 6.75, 1.92], [0.18, 6.05, 4.38], [9.48, 0.97, 9.81], [1.08, 5.68, 10.62], [7.68, 3.36, 9.71], [8.27, 6.1, 4.14], [2.85, 6.15, 5.46], [4.65, 2.48, 8.91], [5.29, 10.79, 6.23], [10.5, 10.0, 8.16], [4.57, 1.2, 0.46], [1.41, 0.55, 6.03], [3.95, 2.23, 5.37], [4.93, 5.13, 7.2], [8.51, 4.07, 1.68], [9.1, 1.12, 6.67], [2.29, 1.11, 3.07], [3.09, 9.3, 4.84], [9.1, 7.29, 7.55], [0.07, 3.49, 8.47], [2.46, 3.47, 10.5], [7.02, 8.68, 4.4], [4.66, 7.86, 7.1], [8.56, 9.22, 9.76], [1.46, 8.67, 6.99], [9.76, 9.09, 5.23], [0.61, 5.86, 7.55], [2.49, 3.65, 7.35], [0.84, 8.4, 10.09], [6.65, 6.58, 1.35], [9.05, 5.92, 10.01], [8.79, 3.49, 4.23], [10.15, 10.11, 1.06], [0.53, 4.0, 2.39], [6.73, 0.58, 9.01], [8.85, 4.37, 6.69], [4.85, 7.47, 3.83], [5.67, 8.49, 9.48], [6.84, 6.52, 6.22], [0.74, 3.26, 5.31], [1.48, 1.08, 8.84], [6.4, 2.93, 6.23], [1.01, 9.3, 3.28], [2.91, 6.24, 8.6], [7.52, 1.28, 1.06], [5.04, 0.09, 3.57], [3.71, 10.54, 8.74], [7.38, 9.39, 7.25], [3.77, 9.07, 1.45], [3.22, 4.02, 2.7], [6.78, 9.36, 1.41], [6.26, 2.64, 3.24], [6.64, 6.03, 9.31], [10.0, 1.24, 3.23], [5.79, 3.86, 0.66], [4.12, 6.77, 0.0], [5.68, 4.93, 4.33], [2.08, 6.85, 2.06], [7.65, 0.74, 4.16], [1.74, 0.4, 0.51]], "Sn": [[1.19, 5.13, 5.79], [9.69, 5.09, 3.04], [7.39, 4.65, 5.4], [5.51, 9.98, 8.06], [5.43, 8.12, 0.72], [8.18, 2.23, 2.7], [4.88, 6.36, 5.51], [1.67, 4.66, 8.97], [5.83, 1.5, 4.86], [4.49, 3.21, 7.06], [8.21, 8.01, 5.88], [6.23, 2.1, 10.41], [0.27, 10.43, 10.04], [2.04, 4.88, 1.39], [7.4, 5.03, 0.16], [4.84, 6.58, 8.81], [0.65, 0.2, 2.3], [8.61, 10.7, 8.25], [3.08, 1.51, 9.96]], "Zn": [[9.45, 5.38, 8.15], [2.42, 7.78, 0.27], [10.39, 7.02, 0.11], [0.99, 9.42, 5.27], [2.99, 0.49, 4.88], [6.81, 7.03, 3.22], [5.12, 3.99, 2.53], [5.04, 9.26, 4.91], [8.25, 10.31, 0.52], [1.1, 2.13, 7.15], [0.36, 7.57, 3.02], [2.14, 10.37, 7.6], [6.86, 10.12, 3.09], [3.92, 0.2, 1.99], [1.77, 2.92, 3.6], [9.32, 0.15, 4.97], [0.02, 8.04, 8.06], [9.44, 2.81, 9.44], [3.09, 8.19, 3.2], [2.72, 7.39, 7.03], [9.63, 2.79, 5.94], [7.86, 7.58, 9.14]]}}, "density": {"method": "The volume that VASP's r²SCAN+rVV10 gave after the learned potential's quench.", "known_error": "It was 4% from the measured density (root mean square) in 45 oxide glasses and dense films.", "g_per_cm3": 6.15}, "thermal_conductivity": {"method": "Calculated by the harmonic theory of Allen and Feldman, in r²SCAN+rVV10 without spin, by our plane-wave PAW DFT code. That relaxed the cell's atoms again at its volume, to 0.003 eV/Å, and found its force constants by perturbation theory, at 500 eV and Γ. They were interpolated to 4×4×4 wavevectors, with the long-ranged forces of the Born charges. A mode's diffusivity sums its couplings to the others by the heat flux, and we gave that sum's delta function a Gaussian's standard deviation of 0.99 meV, which is four spacings of the lower half of the modes. The modes have Bose–Einstein statistics, and the structure is frozen at every temperature. Anharmonicity, the long free paths of sound waves, any electrons' heat and a film's interfaces are left out.", "known_error": "It usually reads low, and it failed its check on films. For about 55 bulk oxide glasses at room temperature, it gave a median 0.8 of the measured value, and 0.65 to 1.1 for eight in ten. About a quarter of those were measured as diffusivities, which we multiplied by our own heat capacities. For 19 oxide and nitride films the median was 0.8 too, but that range was 0.5 to 1.6, and it predicted the changes between one laboratory's films no better than assuming none. In–Zn and In–Ga–Zn oxides read 0.45 to 0.75, and no oxide of Hf or Zr could be checked. Other temperatures are nearly unchecked, and the cold values can be much lower still, as Si₃N₄'s was at 100 K.", "at_300_k_w_per_m_k": 0.815, "along_x_y_and_z_at_300_k_w_per_m_k": [0.881, 0.784, 0.779], "by_temperature_w_per_m_k": {"100 K": 0.456, "150 K": 0.601, "200 K": 0.699, "250 K": 0.767, "300 K": 0.815, "400 K": 0.872, "500 K": 0.904, "600 K": 0.922}}, "dielectric_response": {"method": "Perturbation theory in r²SCAN+rVV10 by our DFT code, on a shifted 2×2×2 mesh, with the ions' part from the harmonic modes at Γ. One soft mode can dominate that part in a cell.", "known_error": "These weren't themselves checked against measurements. In 356 oxide cells both constants were a median 2% above those of a method in VASP, whose static constant erred by about 25% against measured oxides. That one was 1.6 to 1.8 times too high for five of nine films with much La or Zr, and only 0.4 to 0.6 of the four highest measured constants, those of Nb₂O₅, SrTa₂O₆, LaLuO₃ and a bismuth borate.", "electronic_dielectric_constant": 4.3, "static_dielectric_constant": 15.4, "mean_born_charges_e": {"O": -2.06, "Sn": 4.0, "Zn": 2.18}}, "run_times": ["r²SCAN+rVV10 relaxation, perturbation theory with a field and Allen–Feldman sums in our DFT code (101 atoms): 531 s on 16 vCPUs (AMD EPYC)."]}